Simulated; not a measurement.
{"formula": "AgAuAl", "space_group": "I4mm", "property": "plasma frequency and Fermi velocity", "method": {"name": "r²SCAN", "program": "The DFT code and BoltzTraP2 26.3.1", "known_error": "In our tests on 28 metals, its plasma frequencies missed the measured ones by 13% in the median and were mostly too high, most of all in the magnets Fe and FeSn, at 1.7 and 2.6 times the measured."}, "notes": ["BoltzTraP2 interpolated the bands from 338 irreducible k-points. The sums over the Fermi surface are at 300 K, without spin–orbit coupling. The plasma frequency is Drude's, unscreened. All electrons are taken to have one mean free path λ, which isn't calculated. Correlations that make electrons heavier are left out."], "values": {"plasma_frequency_eV": 7.49, "rms_fermi_velocity_1e5_m_per_s": 12.2, "resistivity_times_mean_free_path_1e-16_ohm_m2": 11.0, "lowest_plasma_frequency_eV": 6.09, "highest_plasma_frequency_eV": 8.11, "resistivity_times_mean_free_path_along_best_axis_1e-16_ohm_m2": 9.58, "resistivity_times_mean_free_path_along_worst_axis_1e-16_ohm_m2": 15.8}, "structure": {"cell": {"a": 3.315, "c": 8.955}, "sites": [["Ag", "2a", 0, 0, 0], ["Au", "2a", 0, 0, 0.3137], ["Al", "2a", 0, 0, 0.6676]], "relaxed_in": "r²SCAN", "starting_structure": "a calculated one from the Alexandria database"}, "ground_state": {"method": "r²SCAN", "program": "dft", "energy_above_hull_meV_per_atom": 78, "magnetic_order": "none"}, "notes_on_the_results": {"notes": ["The plasma frequency is 8.11 eV in the ab plane and 6.09 along c, with a root mean square of 7.49. On their own k-mesh, these sums have 0.24 states per eV and atom at the Fermi level.", "The resistivity times λ is 9.58 × 10⁻¹⁶ Ω m² in the ab plane and 15.8 along c, with a harmonic mean of 11.0."]}, "run_times": {"this_property": ["r²SCAN single point with band energies, 3 runs (3 atoms, 864 k-points): from 13 s (bands at 320 k-points) to 24 s (bands at 153 k-points) on 4 vCPUs (Intel Xeon), summing to 52 s.", "BoltzTraP2, band interpolation and Boltzmann transport, 2 runs (3 atoms, 2 bands): 7 s (153 irreducible k-points) and 7 s (338 irreducible k-points) on 4 vCPUs (AMD EPYC).", "Together these used 4.4 vCPU-minutes."]}}